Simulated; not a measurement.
{"formula": "ZrNbZn4", "space_group": "F-43m", "property": "optical response and colour of a metal", "method": {"name": "r²SCAN", "program": "dft", "known_error": "In our tests on 21 metals, its reflectance near 633 nm missed the measured one by 4 percentage points in the median, but by 19 to 28 in copper, TiN and AuAl₂, and in an earlier test by 38 in VN."}, "notes": ["The spectrum is that of independent particles, without local fields or spin–orbit coupling. The free electrons' damping isn't calculated, but taken as 0.1 eV. The transitions between bands are smeared by 0.1 eV, and their lifetimes, which would smooth peaks and dips, are left out.", "A reflectance is a flat surface's at normal incidence, and the colour is that of its mirror reflection in daylight. They and ε are means over polarisations. The film is free-standing and has that mean ε, and the sunlight is AM1.5G. The sphere is far smaller than the wavelength, and a value for a range is a mean over photon energy.", "These are the figures of the magnetic order that is given, and can change much with that order. The plasma energy and colour can be far off if the moments are false. Its magnetic order, with its orbitals, has less symmetry than the structure, and so adds to any difference between polarisations. Domains, or warmth, would average that part out.", "The lowest plasmon is taken as the first energy at which ε₁ rises through zero with an ε₂ under 2, or under 5 if that zero is sharp. The strongest peak of energy loss can lie far higher. Over 8 eV ε₁ often grazes zero, so the plasmon can be many eV wide, and another zero could have counted. Its energy hasn't been tested against measurement.", "The remaining notes are on the crystal's structure and ground state.", "r²SCAN can give a metal moments that are too large, or that the real one lacks, and can choose the wrong order."], "caution": "The crystal's structure or ground state is in some doubt; see the notes after the results.", "structure": {"cell": {"a": 7.216}, "sites": [["Zr", "4a", 0, 0, 0], ["Nb", "4c", 0.25, 0.25, 0.25], ["Zn", "16e", 0.6245, 0.6245, 0.6245]], "relaxed_in": "r²SCAN", "starting_structure": "a calculated one from the Alexandria database"}, "values": {"unscreened_plasma_energy_of_free_electrons_eV": 2.51, "lowest_plasmon_eV": 15.08, "interband_onset_eV": null, "reflectance_percent": {"450 nm": 46, "550 nm": 52, "633 nm": 52, "650 nm": 53}, "permittivity_at_633_nm": {"ε1": 1.1, "ε2": 20}, "interband_ε2": {"0.5 eV": 67, "0.75 eV": 45, "1 eV": 43, "1.25 eV": 30, "1.5 eV": 29, "2 eV": 19, "3 eV": 16, "5 eV": 8.2}, "colour_CIELAB": {"L*": 77, "a*": -1, "b*": 5, "C*": 5}, "sunlight_absorbed_by_an_opaque_piece_percent": 44, "daylight_through_a_10_nm_film_percent": 24, "width_of_hyperbolic_range_eV": null, "absorption_of_a_small_sphere_in_water_um2_per_um3": {"400 to 700 nm": 14, "700 to 1350 nm": 4.7}, "mean_interband_ε2_from_800_to_2500_nm": 41}, "ground_state": {"method": "r²SCAN", "program": "dft", "energy_above_hull_meV_per_atom": 23, "magnetic_order": "antiferromagnetic"}, "notes_on_the_results": {"notes": ["The mean ε₁ first rises through zero at 0.22 eV, but with an ε₂ of 129 that is too damped to count as a plasmon. The lowest zero that is sharp, or has little loss, is the plasmon at 15.08 eV.", "Up to 8 eV, the mean ε₂ of the transitions between bands has a local peak of 15 at 6.1 eV. It is already over 1 at 0.3 eV, the lowest energy that is looked at, so no onset is given. A clear window, in which it stays under 1 just above the plasmon, is looked for only where the plasmon lies under 5 eV.", "At 633 nm, depending on the polarisation, the reflectance runs from 50 to 54%, a contrast of 4 points.", "Between 0.5 and 5 eV, a small sphere of it in water absorbs with its most prominent peak at 4.76 eV, where its cross-section for each volume is 49 μm² per μm³ and ε is 0.06 + 8.8i for the polarisation that absorbs most. The sphere's plasmon needs ε₁ near −3.5 and a small ε₂.", "From 1.38 eV to 1.78 eV, ε₁ is negative for one polarisation and positive for another, and that is the widest of several such stretches. But to count as hyperbolic it has to be larger in size than ε₂ in both, and no such range is 0.05 eV wide. Within that stretch it comes nearest at 1.48 eV, where ε is −3.0 + 29i at 55° from b and 3.0 + 30i at 45° from c.", "The order of its spins splits polarisations that the structure makes alike, so its contrast between polarisations and any hyperbolic range may owe something to that order, and aren't given as values.", "The remaining notes are on the crystal's structure and ground state.", "In its magnetic order, a distortion strains the crystal by up to 0.9% and shifts atoms by up to 0.03 Å, which is averaged out in the structure that is given."]}, "run_times": {"this_property": ["r²SCAN single point with independent-particle optics (12 atoms, 500 k-points, 153 bands, k·p interpolation between the k-points, spin-polarised): 79 s on 16 vCPUs (AMD EPYC)."]}}